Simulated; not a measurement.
{"material": "amorphous SiO₂/largely crystalline HfO₂ with an oxide layer of 75% V and 25% Mg", "family": "dipole layers between amorphous silica and largely crystalline hafnia", "design": {"dopant": "Mg", "codopant": "V", "share": 75}, "added_cations_1e14_per_cm2": {"Mg": 1.81, "V": 5.44}, "method": "Learned potentials made this structure. NEP89 quenched the two films, and PET-MAD relaxed them, and then, with every mass set to 25 u, melted the middle of the stack at 5000 K, held it at 3200 K for 4.5 ps, cooled it to 1400 K in 9 ps and then to 100 K, and relaxed it. r²SCAN at 500 eV (PAW, Γ point, dipole correction) then relaxed it for up to 12 steps, towards 0.12 eV/Å. Atoms tagged 0 stayed where the potentials put them, and those tagged 2 moved as one body. The undoped stacks' and crystalline oxides' values were calculated beforehand in the DFT code, with the same PAW files. A threshold shift is the vacuum step of a blank, which is the same stack with a layer of HfO₂, less this stack's.", "check_against_measurements": "This method missed its check: for six elements, differences between mean shifts were 0.32 V off, where 0.25 was allowed and predicting no change gives 0.44. That supports a large change's direction, and not its size. The other quantities are unchecked. No measured shift was compared for V.", "limits": "There is no silicon channel, gate metal or fixed charge, and the layer was put at the interface by hand. The potentials have no explicit long-range electrostatics. PET-MAD's energies favour large dipoles more than r²SCAN's do, so it probably exaggerates differences between layers. The slab's free faces can set its gap. The melt's height is fixed by an assumed volume for each oxide, which the added thickness mostly repeats.", "note": "This is one small glass. Its step scatters from glass to glass by 0.6 to 1.2 V, depending on the layer, so only the mean of many is a prediction. A state's shares are as the DFT code divides it among the atoms, and another division would give other shares.", "zero_of_the_shifts": "The blank only adds HfO₂ to HfO₂, which should shift nothing, yet its vacuum step lies 0.26 ± 0.05 V from that of the stack with no layer, for an unknown cause. So the zero of these shifts is unsure by about that much, and those from the blank were mostly more negative than the measured ones. This layer's mean shift is negative from the blank and positive from the stack with no layer, so the calculation doesn't show which way it moves a threshold.", "threshold_shift_of_all_cells_V": {"mean": -0.154, "standard_error": 0.07, "cells": 122, "mean_from_the_stack_with_no_layer": 0.121}, "r2SCAN": {"vacuum_step_hafnia_less_silica_eV": -2.516, "slab_gap_eV": 1.277, "highest_filled_state_shares": {"O": 0.95, "Si": 0.03, "Hf": 0.0, "V": 0.0, "Mg": 0.01}, "lowest_empty_state_shares": {"O": 0.25, "Si": 0.0, "Hf": 0.03, "V": 0.72, "Mg": 0.0}, "threshold_shift_V": 0.658, "largest_force_left_eV_per_angstrom": 0.108, "dopants": {"Mg": {"effective_coordination_number": 3.82, "oxygen_bond_angstrom": 1.977, "share_of_its_oxygens_on_Si": 0.25, "share_of_its_oxygens_on_Hf": 0.38}, "V": {"effective_coordination_number": 3.76, "oxygen_bond_angstrom": 1.715, "share_of_its_oxygens_on_Si": 0.1, "share_of_its_oxygens_on_Hf": 0.57}}, "Si_O_Si_bridges": 46, "oxygens_on_one_Si": 4, "O_O_bonds": 0}, "structure_from_the_learned_potentials": {"cell_angstrom": [10.5, 10.5, 30.0], "elements": "O O Si O Si O O O O O Si Si O O O O O O O Si O O Si O O O O O Si O O O O Si O Si O Si O O Si O O O Si O O O Si O Si Si Si Si Si O O O O O O O O O Si Si Si Si O Si O Si Hf O O O Hf Hf O O O O O O Hf Hf O O O O O O O O O O O O O O O Hf Hf O O Hf Hf O O Hf Hf O O O Hf O O Hf Hf Hf O Hf O O O O O Hf O O Hf Hf O Hf O O O O Hf Hf O O Hf Hf O O V O V O O O O O V Mg O O O O O V V O O Mg V O O", "tags": "0001001101111000001110110011010100000101011001001011111111001111100000001122122121212221211112212222221121111222212211221121211222112111121211121111111111111111111111111", "positions_angstrom": [[3.497, 2.172, 6.468], [4.709, 10.22, 8.795], [0.591, 2.062, 8.83], [7.329, 2.518, 9.253], [2.102, 1.363, 6.478], [1.678, 7.81, 5.37], [0.738, 2.038, 10.439], [3.638, 3.346, 11.171], [9.574, 1.588, 8.486], [8.544, 0.946, 10.866], [7.126, 3.995, 9.824], [9.647, 5.044, 11.383], [6.087, 4.199, 11.024], [1.025, 2.388, 5.812], [9.637, 4.157, 6.561], [4.038, 8.484, 6.022], [7.383, 0.137, 8.437], [5.687, 0.768, 6.628], [4.779, 8.254, 10.821], [4.591, 4.614, 11.523], [10.431, 6.07, 10.404], [10.448, 8.305, 9.103], [4.665, 0.992, 9.778], [8.61, 4.346, 10.358], [1.365, 6.654, 7.75], [8.922, 6.267, 8.181], [8.271, 7.532, 10.499], [2.326, 7.786, 10.017], [2.509, 8.99, 6.128], [8.549, 0.618, 16.001], [2.26, 10.498, 5.603], [3.348, 0.918, 10.721], [4.19, 7.248, 8.399], [8.236, 1.189, 9.305], [9.948, 6.637, 5.835], [6.011, 10.142, 7.769], [7.526, 5.428, 6.141], [3.85, 7.248, 9.966], [5.747, 3.474, 6.543], [5.435, 9.587, 12.95], [4.978, 2.168, 7.082], [8.837, 5.922, 12.491], [0.153, 3.98, 12.081], [4.911, 2.234, 8.725], [9.001, 5.64, 6.69], [6.488, 7.199, 12.502], [5.216, 6.1, 6.503], [1.629, 1.094, 8.026], [0.592, 2.421, 12.009], [0.963, 3.523, 8.19], [5.156, 8.11, 12.38], [9.476, 7.055, 9.502], [5.783, 0.567, 12.502], [3.382, 1.986, 11.97], [8.1, 7.372, 12.149], [4.015, 5.786, 10.57], [3.448, 8.835, 15.596], [1.978, 2.07, 12.755], [6.573, 4.87, 8.596], [2.074, 9.091, 7.681], [9.983, 1.523, 12.832], [5.877, 0.85, 10.895], [7.981, 3.133, 12.714], [4.595, 1.567, 12.994], [8.441, 1.604, 12.339], [6.244, 4.941, 6.988], [4.938, 7.596, 7.03], [1.471, 7.997, 8.676], [6.199, 8.6, 7.303], [1.042, 6.544, 6.152], [1.518, 5.007, 5.868], [0.704, 3.779, 6.587], [9.954, 9.236, 20.454], [8.222, 5.1, 21.036], [6.355, 6.502, 22.815], [9.855, 3.978, 22.625], [6.516, 3.166, 20.622], [8.104, 5.386, 23.107], [8.1, 9.265, 24.561], [6.554, 6.618, 17.751], [6.355, 3.977, 22.623], [6.872, 9.032, 15.621], [2.854, 6.501, 22.816], [7.311, 0.734, 13.152], [4.604, 5.387, 23.107], [1.103, 0.139, 23.093], [8.108, 6.826, 24.627], [6.219, 2.99, 14.832], [9.854, 1.258, 22.807], [9.737, 2.323, 18.041], [8.16, 10.041, 20.949], [4.433, 2.786, 20.738], [4.486, 5.439, 21.012], [4.602, 9.266, 24.565], [4.604, 6.826, 24.63], [9.413, 7.515, 19.577], [6.351, 9.229, 22.611], [4.602, 4.012, 24.576], [9.854, 6.504, 22.805], [4.602, 1.57, 24.622], [9.854, 9.232, 22.609], [6.355, 7.976, 24.197], [4.946, 6.442, 19.294], [4.284, 8.296, 19.556], [2.854, 9.227, 22.611], [9.822, 3.719, 20.496], [6.616, 0.091, 16.977], [1.521, 1.807, 17.134], [1.328, 4.67, 17.46], [1.103, 5.386, 23.106], [9.854, 7.974, 24.192], [1.105, 4.013, 24.578], [1.104, 1.57, 24.624], [1.094, 5.048, 20.865], [2.854, 7.975, 24.198], [2.853, 1.253, 22.805], [1.323, 7.929, 20.199], [4.334, 1.377, 19.185], [9.854, 2.72, 24.205], [6.354, 2.719, 24.203], [10.377, 9.074, 15.359], [0.864, 6.316, 19.013], [8.103, 4.012, 24.579], [6.988, 9.468, 18.46], [2.852, 3.977, 22.622], [4.511, 10.432, 20.91], [0.709, 7.536, 17.439], [4.602, 0.137, 23.091], [1.099, 6.825, 24.627], [6.354, 1.254, 22.809], [7.954, 6.14, 19.332], [2.989, 4.2, 20.435], [8.104, 1.57, 24.625], [2.752, 9.29, 20.494], [6.592, 7.389, 20.255], [1.001, 2.498, 19.917], [6.987, 5.409, 14.633], [1.102, 9.265, 24.564], [6.877, 7.054, 15.874], [8.104, 0.14, 23.092], [4.816, 0.68, 17.391], [2.962, 5.822, 19.072], [6.332, 9.445, 20.322], [2.854, 2.719, 24.201], [9.685, 5.032, 18.931], [8.807, 3.445, 15.464], [2.351, 3.424, 17.11], [8.663, 8.546, 13.026], [8.682, 2.174, 16.745], [10.358, 10.433, 18.784], [7.158, 2.18, 17.375], [8.372, 2.48, 20.681], [6.332, 4.666, 19.301], [4.73, 6.494, 15.614], [0.11, 7.54, 15.836], [8.573, 9.657, 14.543], [3.377, 3.179, 18.552], [8.956, 6.894, 15.91], [4.534, 4.883, 13.059], [3.875, 7.588, 13.227], [2.512, 0.333, 19.088], [0.931, 1.234, 18.698], [7.519, 3.81, 14.324], [3.291, 3.729, 15.8], [1.056, 10.364, 21.076], [4.804, 4.577, 14.852], [3.344, 7.423, 14.908], [1.608, 6.892, 15.004], [6.24, 1.305, 19.713]]}, "structure_after_r2SCAN": {"cell_angstrom": [10.5, 10.5, 30.0], "elements": "O O Si O Si O O O O O Si Si O O O O O O O Si O O Si O O O O O Si O O O O Si O Si O Si O O Si O O O Si O O O Si O Si Si Si Si Si O O O O O O O O O Si Si Si Si O Si O Si Hf O O O Hf Hf O O O O O O Hf Hf O O O O O O O O O O O O O O O Hf Hf O O Hf Hf O O Hf Hf O O O Hf O O Hf Hf Hf O Hf O O O O O Hf O O Hf Hf O Hf O O O O Hf Hf O O Hf Hf O O V O V O O O O O V Mg O O O O O V V O O Mg V O O", "tags": "0001001101111000001110110011010100000101011001001011111111001111100000001122122121212221211112212222221121111222212211221121211222112111121211121111111111111111111111111", "positions_angstrom": [[3.497, 2.172, 6.468], [4.709, 10.22, 8.795], [0.591, 2.062, 8.83], [7.338, 2.52, 9.316], [2.102, 1.363, 6.478], [1.678, 7.81, 5.37], [0.742, 2.037, 10.437], [3.582, 3.363, 11.147], [9.574, 1.588, 8.486], [8.564, 0.865, 10.846], [7.106, 4.007, 9.845], [9.668, 5.051, 11.38], [6.05, 4.19, 11.037], [1.025, 2.388, 5.812], [9.637, 4.157, 6.561], [4.038, 8.484, 6.022], [7.383, 0.137, 8.437], [5.687, 0.768, 6.628], [4.863, 8.21, 10.821], [4.552, 4.61, 11.524], [10.455, 6.042, 10.368], [10.448, 8.305, 9.103], [4.66, 0.992, 9.772], [8.569, 4.381, 10.412], [1.365, 6.654, 7.75], [8.922, 6.267, 8.181], [8.299, 7.532, 10.488], [2.348, 7.82, 10.017], [2.509, 8.99, 6.128], [8.896, 0.276, 16.048], [2.26, 10.498, 5.603], [3.348, 0.921, 10.724], [4.19, 7.248, 8.399], [8.236, 1.189, 9.305], [9.948, 6.637, 5.835], [6.011, 10.142, 7.769], [7.526, 5.428, 6.141], [3.866, 7.26, 9.968], [5.747, 3.474, 6.543], [5.338, 9.627, 12.95], [4.978, 2.168, 7.082], [8.937, 5.978, 12.498], [0.13, 3.954, 12.094], [4.911, 2.234, 8.725], [9.001, 5.64, 6.69], [6.629, 7.316, 12.595], [5.216, 6.1, 6.503], [1.629, 1.094, 8.026], [0.588, 2.398, 12.004], [0.963, 3.523, 8.19], [5.243, 8.131, 12.383], [9.495, 7.044, 9.486], [5.764, 0.589, 12.496], [3.37, 2.002, 11.956], [8.226, 7.429, 12.136], [3.989, 5.802, 10.598], [3.422, 8.357, 15.704], [1.976, 2.069, 12.759], [6.573, 4.87, 8.596], [2.074, 9.091, 7.681], [10.012, 1.446, 12.811], [5.867, 0.846, 10.889], [8.047, 3.031, 12.74], [4.601, 1.629, 12.981], [8.467, 1.476, 12.326], [6.244, 4.941, 6.988], [4.938, 7.596, 7.03], [1.471, 7.997, 8.676], [6.199, 8.6, 7.303], [1.042, 6.544, 6.152], [1.518, 5.007, 5.868], [0.704, 3.779, 6.587], [10.202, 8.49, 20.23], [8.449, 4.246, 20.772], [6.627, 5.669, 22.578], [10.127, 3.146, 22.389], [6.808, 2.444, 20.365], [8.377, 4.554, 22.871], [8.373, 8.433, 24.324], [6.834, 5.934, 17.572], [6.627, 3.145, 22.387], [7.205, 8.73, 15.626], [3.127, 5.669, 22.58], [7.285, 0.695, 13.122], [4.876, 4.555, 22.87], [1.375, -0.694, 22.856], [8.38, 5.994, 24.391], [6.402, 2.785, 14.928], [10.126, 0.426, 22.57], [10.056, 1.808, 18.153], [8.406, 9.24, 20.728], [4.745, 1.989, 20.488], [4.758, 4.604, 20.785], [4.874, 8.434, 24.328], [4.877, 5.993, 24.394], [9.653, 6.776, 19.398], [6.624, 8.397, 22.375], [4.875, 3.18, 24.34], [10.127, 5.672, 22.569], [4.875, 0.738, 24.385], [10.127, 8.4, 22.373], [6.628, 7.144, 23.961], [5.203, 5.627, 19.07], [4.576, 7.5, 19.38], [3.127, 8.395, 22.374], [10.092, 2.883, 20.171], [7.002, -0.299, 17.13], [1.697, 1.074, 16.969], [1.58, 3.926, 17.307], [1.376, 4.554, 22.869], [10.127, 7.142, 23.956], [1.377, 3.18, 24.341], [1.376, 0.738, 24.387], [1.337, 4.25, 20.631], [3.127, 7.143, 23.962], [3.126, 0.421, 22.569], [1.586, 7.156, 20.022], [4.593, 0.611, 18.958], [10.127, 1.888, 23.969], [6.626, 1.887, 23.967], [10.733, 8.662, 15.397], [1.122, 5.561, 18.822], [8.375, 3.18, 24.343], [7.198, 8.666, 18.298], [3.125, 3.145, 22.386], [4.798, 9.662, 20.666], [0.942, 6.84, 17.309], [4.875, -0.695, 22.855], [1.372, 5.993, 24.391], [6.626, 0.421, 22.573], [8.213, 5.39, 19.105], [3.226, 3.386, 20.212], [8.376, 0.738, 24.389], [3.024, 8.492, 20.268], [6.836, 6.547, 20.106], [1.415, 1.719, 19.822], [7.199, 5.165, 14.519], [1.375, 8.433, 24.327], [7.048, 6.752, 15.802], [8.376, -0.692, 22.856], [5.126, 0.12, 17.116], [3.217, 5.044, 18.885], [6.56, 8.545, 20.137], [3.126, 1.887, 23.965], [9.937, 4.33, 18.699], [9.055, 3.135, 15.522], [2.587, 2.689, 16.898], [8.889, 8.612, 12.934], [9.029, 1.828, 16.767], [10.577, 9.765, 18.583], [7.516, 1.868, 17.388], [8.616, 1.683, 20.5], [6.579, 3.929, 19.042], [4.918, 6.163, 15.565], [0.351, 7.07, 15.714], [8.943, 9.279, 14.674], [3.632, 2.418, 18.318], [9.162, 6.562, 15.718], [4.498, 4.827, 13.079], [4.012, 7.497, 13.23], [2.803, -0.487, 18.821], [1.257, 0.472, 18.555], [7.731, 3.563, 14.398], [3.512, 3.122, 15.622], [1.34, 9.599, 20.824], [4.946, 4.229, 14.758], [3.492, 7.045, 14.836], [1.785, 6.406, 14.811], [6.549, 0.547, 19.289]]}, "run_times": ["melt and quench of 2 cells with the learned potential PET-MAD, 64 runs (169 atoms): 4,422 to 5,879 s each on 4 vCPUs (AMD EPYC).", "r²SCAN relaxation, 128 runs (169 atoms): 109 to 1,428 s each on 16 vCPUs (AMD EPYC, Intel Xeon).", "HSE06 single point, 4 runs (169 atoms): 686 to 1,022 s each on 16 vCPUs (AMD EPYC)."]}